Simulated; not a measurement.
{"formula": "Rb3Rh2IrSe6", "space_group": "C2/m", "property": "band gap", "method": {"name": "HSE06, without phonons or spin–orbit coupling, but for the values that name the coupling", "program": "dft", "known_error": "In our tests on 13 compounds of Ru, Rh or Os without moments, to which it gave under 2.3 eV, HSE06's gap was always wider than the measured one, by 0.35 eV on average."}, "notes": ["HSE06's band edges were sought on its k-mesh, at points where the ground state's bands lie at or near their edges, and where its own levels pointed to a narrower gap. So a place that symmetry doesn't fix is usually taken from those bands, and is only rough.", "The change that spin–orbit coupling makes to the gap is from HSE06 made self-consistent with it.", "Coordinates of k are in the reciprocal axes of the conventional cell."], "values": {"band_gap_eV": 1.75, "gap_type": "indirect", "valence_top_at": "zone-boundary point k = (0, 1, 0)", "conduction_bottom_at": "near k = (0.24, 0.76, 0.19)", "least_direct_gap_eV": 1.93, "least_direct_gap_at": "near k = (0.21, 0.7, 0.2)", "band_gap_with_spin_orbit_eV": 1.7, "least_direct_gap_with_spin_orbit_eV": 1.85}, "structure": {"cell": {"a": 6.728, "b": 11.653, "c": 7.71, "beta": 106.93}, "sites": [["Rb", "2a", 0, 0, 0], ["Rb", "4g", 0, 0.3332, 0], ["Rh", "4h", 0, 0.1667, 0.5], ["Ir", "2d", 0, 0.5, 0.5], ["Se", "4i", 0.221, 0, 0.6618], ["Se", "8j", 0.2205, 0.3335, 0.6617]], "relaxed_in": "r²SCAN", "starting_structure": "a calculated one from the Alexandria database"}, "ground_state": {"method": "r²SCAN", "program": "dft", "energy_above_hull_meV_per_atom": 0, "band_gap_eV": 1.06, "band_gap_with_spin_orbit_eV": 1.01, "magnetic_order": "none"}, "run_times": {"this_property": ["HSE06 single point with band energies, 2 runs (12 atoms): 12 s (18 k-points, bands at 4 k-points) and 27 s (63 k-points, bands at 11 k-points) on 16 vCPUs (AMD EPYC).", "HSE06+SOC single point with band energies (12 atoms, 18 k-points, bands at 4 k-points): 2.2 min on 32 vCPUs (Intel Xeon).", "Together these used 81 vCPU-minutes."]}}